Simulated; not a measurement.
{"formula": "Rh2SbO6", "space_group": "P4_2/mnm", "property": "plasma frequency and Fermi velocity", "method": {"name": "r²SCAN", "program": "The DFT code and BoltzTraP2 26.3.1", "known_error": "In our tests on 28 metals, its plasma frequencies missed the measured ones by 13% in the median and were mostly too high, most of all in the magnets Fe and FeSn, at 1.7 and 2.6 times the measured."}, "notes": ["BoltzTraP2 interpolated the bands from 1680 irreducible k-points. The sums over the Fermi surface are at 300 K, without spin–orbit coupling. The plasma frequency is Drude's, unscreened. All electrons are taken to have one mean free path λ, which isn't calculated. Correlations that make electrons heavier are left out.", "These are the figures of the magnetic order that is given, and can change much with that order.", "The remaining notes are on the crystal's structure and ground state.", "Without a U, r²SCAN can turn an insulating oxide or halide with moments into a metal.", "r²SCAN can give a metal moments that are too large, or that the real one lacks, and can choose the wrong order."], "caution": "Some of these results are doubtful; see the notes after them.", "structure": {"cell": {"a": 4.571, "c": 9.368}, "sites": [["Rh", "4e", 0, 0, 0.3322], ["Sb", "2a", 0, 0, 0], ["O", "4f", 0.3071, 0.3071, 0], ["O", "8j", 0.3063, 0.3063, 0.3341]], "relaxed_in": "r²SCAN", "starting_structure": "a calculated one from the Alexandria database"}, "values": {"plasma_frequency_eV": 0.81, "rms_fermi_velocity_1e5_m_per_s": 1.31, "resistivity_times_mean_free_path_1e-16_ohm_m2": 105, "lowest_plasma_frequency_eV": 0.6, "highest_plasma_frequency_eV": 0.89, "resistivity_times_mean_free_path_along_best_axis_1e-16_ohm_m2": 89.1, "resistivity_times_mean_free_path_along_worst_axis_1e-16_ohm_m2": 164, "spin_polarisation_of_current_percent": -94}, "ground_state": {"method": "r²SCAN", "program": "dft", "energy_above_hull_meV_per_atom": 6, "magnetic_order": "ferromagnetic"}, "notes_on_the_results": {"notes": ["The plasma frequency is 0.89 eV in the ab plane and 0.60 along c, with a root mean square of 0.81.", "The resistivity times λ is 89.1 × 10⁻¹⁶ Ω m² in the ab plane and 164 along c, with a harmonic mean of 105.", "The mean plasma frequency is 0.14 eV for the majority spin and 0.79 eV for the minority spin, which add in squares. In these sums the two spins have 0.02 and 0.14 states per eV and atom, with root-mean-square velocities of 0.70 and 1.37 × 10⁵ m/s. With one relaxation time, the current's spin polarisation is 94%, in favour of the minority spin.", "In this method it has few carriers, whose number rests on a slight overlap of the bands, so these figures are only rough."]}, "run_times": {"this_property": ["r²SCAN single point with band energies, 12 runs (18 atoms, 512 k-points, spin-polarised): from 15 s (bands at 50 k-points) to 53 s (bands at 320 k-points) on 16 vCPUs (AMD EPYC), summing to 7.5 min.", "BoltzTraP2, band interpolation and Boltzmann transport, 5 runs (18 atoms, 9 bands): from 3 s (50 irreducible k-points) to 26 s (1,680 irreducible k-points) on 4 vCPUs (AMD EPYC), summing to 45 s.", "Together these used 2.1 vCPU-hours."]}}